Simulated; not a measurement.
{"formula": "TaB", "space_group": "Cmcm", "property": "electric field gradients and quadrupole couplings", "method": {"name": "r²SCAN", "program": "dft", "known_error": "In our tests on 74 crystals, 83 quadrupole couplings of various elements lay typically 10% from the measured ones, and within 25% four times in five, though small ones can be far off."}, "notes": ["The gradients are for atoms at rest. Vzz is the tensor's principal value of largest size. A coupling is the size of eQVzz/h, for the isotope's tabulated quadrupole moment Q (Stone, IAEA, INDC(NDS)-0833, 2021).", "Spin–orbit coupling is left out, which can move the gradients at and beside Ta. In our tests it moved some heavy elements' by next to nothing, and Bi's in Bi₂Se₃ by over half."], "caution": "Some of these results are doubtful; see the notes after them.", "values": {"sites": {"Ta": {"Vzz_1e21_V_per_m2": 6.15, "asymmetry": 0.14, "isotope": "181Ta", "quadrupole_coupling_size_MHz": 471, "highest_NQR_line_MHz": 101}, "B": {"Vzz_1e21_V_per_m2": -0.36, "asymmetry": 0.66, "Vzz_axis": "along a", "isotope": "11B", "quadrupole_coupling_size_MHz": 0.358, "highest_NQR_line_MHz": 0.191}}}, "structure": {"cell": {"a": 3.279, "b": 8.683, "c": 3.155}, "sites": [["Ta", "4c", 0, 0.1455, 0.25], ["B", "4c", 0, 0.44, 0.25]], "relaxed_in": "r²SCAN", "starting_structure": "a measured one from the Crystallography Open Database"}, "ground_state": {"method": "r²SCAN", "program": "dft", "energy_above_hull_meV_per_atom": 0, "magnetic_order": "none"}, "notes_on_the_results": {"notes": ["By Löwdin's projections, B's p orbital along the axis of Vzz holds 0.95 electrons, and the two across it 0.86 each on average. These counts move charge from anions to cations, so they compare only between sites with like neighbours, and to about 0.03 electron. So small an imbalance says little about the gradient.", "At Ta, a coarser mesh of k-points may change the gradient by up to a quarter, or by 0.04 × 10²¹ V/m² where it is small."]}, "run_times": {"this_property": ["r²SCAN single point with electric field gradients, 2 runs (4 atoms): 9 s (9,000 k-points) and 15 s (23,322 k-points) on 16 vCPUs.", "r²SCAN single point (4 atoms, 4,480 k-points): 22 s on 4 vCPUs (Intel Xeon).", "Together these used 7.9 vCPU-minutes."]}}